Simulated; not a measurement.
{"formula": "ZrAgGaAl", "space_group": "Pmmm", "property": "orbital make-up of the electronic states", "method": {"name": "r²SCAN, with Löwdin's projections of the states", "program": "our DFT code", "known_error": "In our tests on 61 crystals, our DFT code and VASP agreed within 0.05 eV on a centre and 1 point on a share nine times in ten, but another choice of orbitals often changes a share by 10 to 60% of itself, and typically moves a centre by 0.1 eV, or by 0.3 for an early metal's d and 0.7 for a metal's p."}, "notes": ["Our DFT code projects the states on free atoms' orbitals, made orthogonal by Löwdin's method, and our own script averages over energy, so counts and shares are approximate.", "A shell's centre is the mean energy of the middle 80% of its filled states, over all its element's atoms, and its marks are the means around their 10% and 90% points. Its count includes its share of the bonds, so a formally empty shell has one too.", "Energies are from the Fermi level, and states are counted down to −12 eV, or −17 for Zr 4d, Ga 4s, Ga 4p and Al 3p. A shell may have gaps between its marks, so its centre is a mean and needn't be a level. Weight in a distant band can pull a mark far out, and the centre too.", "Densities of states are of both spins, and are converged to about 5%, except beside narrow peaks and in dips. Those at the Fermi level are averaged over about 0.1 eV, so beside a steep edge they take in its tail.", "The rest of the states lies in shells that aren't named, such as most elements' outer s, or in no orbital, as between the atoms. Most metals' empty p shells aren't projected on, so their neighbours' counts and shares take in part of that weight."], "structure": {"cell": {"a": 3.983, "b": 4.128, "c": 4.27}, "sites": [["Zr", "1a", 0, 0, 0], ["Ag", "1g", 0, 0.5, 0.5], ["Ga", "1f", 0.5, 0.5, 0], ["Al", "1d", 0.5, 0, 0.5]], "relaxed_in": "r²SCAN", "starting_structure": "a calculated one from the Alexandria database"}, "values": {"filled_shells": {"Zr 4d": {"electrons_per_atom": 3.4, "centre_eV": -2.05, "lower_mark_eV": -6.0, "upper_mark_eV": -0.4}, "Ag 4d": {"electrons_per_atom": 9.7, "centre_eV": -5.33, "lower_mark_eV": -6.1, "upper_mark_eV": -3.8}, "Ga 4s": {"electrons_per_atom": 1.1, "centre_eV": -6.58, "lower_mark_eV": -8.7, "upper_mark_eV": -2.6}, "Ga 4p": {"electrons_per_atom": 2.3, "centre_eV": -3.1, "lower_mark_eV": -6.7, "upper_mark_eV": -0.8}, "Al 3p": {"electrons_per_atom": 2.1, "centre_eV": -3.28, "lower_mark_eV": -7.4, "upper_mark_eV": -0.8}}, "states_at_the_fermi_level_per_eV_per_atom": 0.33, "mean_states_per_eV_per_atom_in_ranges_from_the_fermi_level": {"−1.5 to 0 eV": 0.54, "−0.3 to 0 eV": 0.33, "0 to 0.3 eV": 0.33, "0 to 1.5 eV": 0.31}, "shares_at_the_fermi_level_percent": {"Zr 4d": 61, "Al 3p": 13, "Ga 4p": 13, "Ag 4d": 5, "Ga 4s": 1, "the rest": 7}, "states_at_the_fermi_level_per_eV_per_atom_of_its_element": {"Zr 4d": 0.79, "Ag 4d": 0.069, "Ga 4s": 0.01, "Ga 4p": 0.17, "Al 3p": 0.18}}, "ground_state": {"method": "r²SCAN", "program": "our DFT code", "energy_above_hull_meV_per_atom": 82, "magnetic_order": "none"}, "notes_on_the_results": {"notes": ["Within 1.5 eV of the Fermi level the density of states, per eV and atom and averaged over about 0.1 eV, is highest (0.79) at −1.40 eV. Within 1.5 eV of the Fermi level it is lowest (0.23) at +1.05 eV."]}, "run_times": {"this_property": ["Our DFT code, r²SCAN single point with density of states (4 atoms, 648 k-points, 4,080-point k-mesh for the density of states): 31 s on 4 vCPUs (AMD EPYC)."]}}